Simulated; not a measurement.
{"reaction": "SbH2(NMe2) → SbH2 + NMe2", "what": "Loss of NMe2 from (dimethylamido)dihydridoantimony as a radical, in the gas", "ligands": {"NMe2": "dimethylamido"}, "about": "Each species is calculated as one uncharged molecule in vacuum, in its lowest form found, whatever its form in a real solid, liquid or vapour. Molecules are chosen to fill series, and some have never been made.", "series": ["Loss of NMe2 from MH2(NMe2) as a radical, in the gas", "Loss of X from SbH2X as a radical, in the gas", "Loss of NMe2 from Sb(NMe2)Z2 as a radical, in the gas"], "method": {"program": "The DFT code, in Gaussian basis sets, with all electrons and scalar relativity (X2C).", "structures": "Shapes, conformers and spins were searched with the learned potential OrbMol-v2. The lowest few of each spin were then relaxed in PBE0-D3(BJ), which also gave the harmonic vibrations. That used x2c-TZVPPall on C and H, and the energies' basis on other atoms.", "energies": "Single points on those structures, each with a search for lower electronic states, in x2c-TZVPPall (quadruple zeta from K on) with added diffuse functions, and with no counterpoise correction. Open shells are unrestricted, and so is a singlet where that lowers it. Each species has the spin that is lowest in ωB97M-V, which is the main method. ωB97M(2) is a double hybrid.", "CCSD(T)": "On restricted Hartree–Fock orbitals, in x2c-TZVPPall, plus MP2's change on going to x2c-QZVPPall with added diffuse functions. Hf to Hg instead have cc-pwCVTZ-PP and cc-pwCVQZ-PP, with core potentials. The valence is correlated, with any shells just under it, and the rest is frozen. It isn't extrapolated to a complete basis.", "thermal_terms": "An ideal gas at 1 bar, of rigid rotors with PBE0-D3(BJ)'s unscaled harmonic vibrations. The entropy of modes under about 100 cm⁻¹ is damped by Grimme's formula. Only one conformer counts, so entropies and free energies of floppy molecules are rough. All the methods share these terms, and the spin–orbit shift.", "charges_and_bond_orders": "Intrinsic charges and spin populations come from the DFT code's own form of intrinsic atomic orbitals, and bond orders are Wiberg–Mayer indices in similar orbitals.", "spin_orbit_coupling": "Its shift is that of self-consistent two-component PBE0, in a triple-zeta basis with spin–orbit core potentials on heavy atoms. A light degenerate radical has its first-order lowering instead, and a free F, Cl or Br atom has its hydride's shift plus that lowering (an atom's from the DFT code's built-in PBE atom)."}, "check_against_measurements": "This reaction counts as unchecked, as the check had too few cases like it. On 36 measured main-group bond enthalpies (nearly all to H, halogens or alkyls, and none of them to Ga or In), ωB97M-V is off by a mean of 10 kJ/mol (3.1%), and passes the marks that were set beforehand.", "check_of_the_search": "Of 139 random reactions that were searched again, with 2.5 times the effort and other random starts, 0 of 263 species and 2 of 32 saddles came out over 4 kJ/mol lower. The largest fall in a barrier was 41 kJ/mol (13%). The reaction enthalpies moved by a mean of 0.1 kJ/mol (0.04%). That leaves out 1 whose repeat hadn't ended.", "products_less_reactants": {"enthalpy_at_298_K_kJ_per_mol": {"ωB97M-V": 199.9, "PBE0-D3(BJ)": 193.1, "r²SCAN-D4": 179.3, "ωB97M(2)": 211.4, "CCSD(T)": 207.1}, "agreement": "The 5 values agree on its sign. They span 32 kJ/mol, or 16% of ωB97M-V's.", "its_parts_kJ_per_mol": {"ωB97M-V electronic energy": 214.4, "spin–orbit shift": -0.9, "PBE0-D3(BJ) zero-point energy": -18.9, "heating to 298 K": 5.3}, "PBE0-D3(BJ)_entropy_at_298_K_J_per_mol_K": 169, "ωB97M-V_Gibbs_energy_at_1_bar_kJ_per_mol": {"298 K": 150, "500 K": 116, "700 K": 84}, "D3(BJ)_dispersion's_part_of_PBE0's_value_kJ_per_mol": 11.1}, "the_broken_bond_in_PBE0-D3(BJ)": {"ligand": "NMe2", "distances_Å": {"Sb–N": 2.033}, "bond_order": 0.87, "relaxed_force_constant_N_per_m": 251, "ligand's_intrinsic_charge_e": -0.33, "ligand's_Bader_charge_e": -0.51, "electronic_energy_to_part_the_unrelaxed_fragments_kJ_per_mol": 209, "their_relaxation_afterwards_kJ_per_mol": {"the rest": 0, "the ligand": -2}}, "ceilings_on_the_rate": {"method": "A rough ceiling, as no path was searched: the equilibrium constant, times the rate at which the two products would rejoin if every collision of hard spheres 5 Å across did so, and at most kT/h. A barrier to rejoining, a change of spin or the need to line up makes the real rate lower, perhaps by powers of ten. It's the forward rate alone, in the high-pressure limit, so a small molecule at a reactor's pressure can be far slower, and a surface far faster. The rates aren't checked against measurements, and an error of 10 kJ/mol changes one 8-fold at 300 °C. The methods share their entropies, whose error can be tenfold too, and isn't in the spread.", "200 °C": {"log10_of_the_rate_per_s": {"ωB97M-V": -3.5, "PBE0-D3(BJ)": -2.7, "r²SCAN-D4": -1.2, "ωB97M(2)": -4.8, "CCSD(T)": -4.3}, "spread_across_methods_in_powers_of_ten": 3.5, "in_ωB97M-V": {"set_by": "the products' parting", "ΔH_kJ_per_mol": 199, "log10_of_the_prefactor_of_exp(−ΔH/RT)_per_s": 18.5}}, "300 °C": {"log10_of_the_rate_per_s": {"ωB97M-V": 0.3, "PBE0-D3(BJ)": 0.9, "r²SCAN-D4": 2.2, "ωB97M(2)": -0.8, "CCSD(T)": -0.4}, "spread_across_methods_in_powers_of_ten": 2.9, "in_ωB97M-V": {"set_by": "the products' parting", "ΔH_kJ_per_mol": 198, "log10_of_the_prefactor_of_exp(−ΔH/RT)_per_s": 18.4}}, "400 °C": {"log10_of_the_rate_per_s": {"ωB97M-V": 2.9, "PBE0-D3(BJ)": 3.4, "r²SCAN-D4": 4.5, "ωB97M(2)": 2.0, "CCSD(T)": 2.3}, "spread_across_methods_in_powers_of_ten": 2.5, "in_ωB97M-V": {"set_by": "the products' parting", "ΔH_kJ_per_mol": 197, "log10_of_the_prefactor_of_exp(−ΔH/RT)_per_s": 18.2}}}, "species": [{"species": "SbH2(NMe2)", "name": "(dimethylamido)dihydridoantimony", "formula": "C2H8NSb", "spin": "singlet", "starts_relaxed": {"by the learned potential": 24, "by DFT, until clearly higher": 1}, "in_PBE0-D3(BJ)": {"bonds_to_the_centre": [{"ligand": "H", "count": 1, "distances_Å": {"Sb–H": 1.731}, "bond_order": 0.93, "relaxed_force_constant_N_per_m": 204, "ligand's_intrinsic_charge_e": -0.14}, {"ligand": "H", "count": 1, "distances_Å": {"Sb–H": 1.712}, "bond_order": 0.96, "relaxed_force_constant_N_per_m": 224, "ligand's_intrinsic_charge_e": -0.11}, {"ligand": "NMe2", "count": 1, "distances_Å": {"Sb–N": 2.033}, "bond_order": 0.87, "relaxed_force_constant_N_per_m": 251, "ligand's_intrinsic_charge_e": -0.33}], "angles_degrees": {"H–Sb–H": [90], "H–Sb–N": [93, 98]}, "centre's_charge_e": {"intrinsic": 0.58, "Bader": 1.2}, "dipole_moment_D": 0.46, "highest_filled_level_eV": -6.32, "orbital_gap_eV": 5.61, "zero_point_energy_kJ_per_mol": 250.1, "entropy_at_298_K_J_per_mol_K": 345, "strongest_harmonic_infrared_bands_[cm⁻¹,km/mol]": [[986, 69], [1869, 214], [1952, 170], [2953, 178], [3034, 96]], "atoms_Å": "Sb 0.000 0.000 0.000; H -1.493 -0.861 0.162; H 0.575 -1.191 -1.086; C -1.353 0.677 -2.571; N -0.570 1.248 -1.501; C -1.096 2.523 -1.064; H -2.385 0.431 -2.272; H -1.410 1.387 -3.404; H -0.884 -0.236 -2.940; H -1.078 3.233 -1.899; H -2.136 2.471 -0.702; H -0.481 2.939 -0.264"}}, {"species": "SbH2", "name": "antimony dihydride", "formula": "H2Sb", "spin": "doublet", "⟨S²⟩_in_ωB97M-V": 0.754, "starts_relaxed": {"by the learned potential": 8, "by DFT, until clearly higher": 3}, "in_PBE0-D3(BJ)": {"bonds_to_the_centre": [{"ligand": "H", "count": 2, "distances_Å": {"Sb–H": 1.712}, "bond_order": 0.99, "relaxed_force_constant_N_per_m": 225, "ligand's_intrinsic_charge_e": -0.09}], "angles_degrees": {"H–Sb–H": [90]}, "centre's_charge_e": {"intrinsic": 0.17, "Bader": 0.66}, "centre's_intrinsic_spin_population": 1.05, "dipole_moment_D": 0.24, "highest_filled_level_eV": -6.38, "orbital_gap_eV": 3.27, "zero_point_energy_kJ_per_mol": 28.4, "entropy_at_298_K_J_per_mol_K": 235, "strongest_harmonic_infrared_bands_[cm⁻¹,km/mol]": [[839, 34], [1955, 329]], "atoms_Å": "Sb 0.000 0.000 0.000; H -0.379 -0.362 1.630; H 1.387 -0.999 0.090"}}, {"species": "NMe2", "name": "dimethylaminyl radical", "formula": "C2H6N", "smiles": "C[N]C", "spin": "doublet", "⟨S²⟩_in_ωB97M-V": 0.754}], "run_times": ["search over shapes, conformers and spins, with the learned potential OrbMol-v2, 3 runs (3 to 12 atoms): 11 to 46 s each on 4 vCPUs (AMD EPYC).", "PBE0-D3(BJ) relaxations and vibrations, in the DFT code, 3 runs (3 to 12 atoms): 16 to 152 s each on 4 vCPUs (AMD EPYC).", "single points in four functionals, with PBE0's charges and bond orders, in the DFT code, 3 runs (3 to 12 atoms): 16 to 93 s each on 4 vCPUs (AMD EPYC).", "PBE0 single points without and with spin–orbit coupling, in the DFT code, 3 runs (3 to 12 atoms): 6 to 23 s each on 4 vCPUs (AMD EPYC).", "CCSD(T) in a triple-zeta basis, and MP2 in a quadruple-zeta one, in the DFT code (12 atoms): 34 s on 16 vCPUs (AMD EPYC).", "CCSD(T) in a triple-zeta basis, and MP2 in a quadruple-zeta one, in the DFT code (3 atoms): 6 s on 4 vCPUs (AMD EPYC).", "CCSD(T) in a triple-zeta basis, and MP2 in a quadruple-zeta one, in the DFT code (9 atoms): 28 s on 8 vCPUs (AMD EPYC).", "PBE0-D3(BJ) single points of the two unrelaxed fragments, in the DFT code (3 atoms): 8 s on 4 vCPUs (AMD EPYC)."]}